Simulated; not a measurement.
{"property": "energy of a planar fault in a random alloy", "host": "Si", "host_structure": "diamond-cubic", "alloy": "Si(1−x)Ge(x) at x = 0.25", "fault": "intrinsic stacking fault on (1 1 1)", "series": ["The intrinsic stacking fault on (1 1 1) in diamond-cubic Si(1−x)Ge(x)"], "definition": "The energy is the excess over the same cell before it slips, for each unit of area. It's the mean over six planes, each slipped in turn in its three directions, with no atoms changing places, and so with no segregation. The alloy is taken as random, in the host's structure, and needn't be stable so.", "method": "r²SCAN, with plane waves and PAW, in a leaning periodic cell of 144 atoms with no vacuum, and one fault in its 19 Å. The cell is a special quasirandom one of our own making, with as many guests in each plane, annealed so that their pairs, and the changes in those on slipping, are near a random alloy's. Its volume and atoms were relaxed. After each slip the atoms and the cell's height relaxed again. The plane waves faded out smoothly about a cutoff of 360 eV, with Gaussian smearing of 0.02 eV, and energies are taken to zero width. It was relaxed on 2×2×1 k-points, and its energy is on 3×3×2. The DFT code's search for lower electronic states ran on each final structure, and included magnetic ones. HSE06 and PBEsol repeated every slip as single points on r²SCAN's structures, at 300 and 300 eV. The structures were scaled by 0.998 for PBEsol, which brings the pure host to that functional's own volume. HSE06 took the coarser mesh, and its energies add r²SCAN's change from that to the finer one. There is no spin–orbit coupling, and no vibration or temperature. r²SCAN took 3 such cells, from different seeds, and the energy is their mean. The other methods took the first alone, and add r²SCAN's change from that to the mean. The details below are the first's.", "known_errors": "The changes from the pure host missed their check against six measured alloys, of Cu, Ag, Ni and Ge. All fell, as measured, but five fell too far, and the median error was 91% (19 mJ/m²). In Cu that can take the energy below zero, where the measured ones stay positive. The one semiconductor was GeSi, whose measured change is within its own error. Real alloys needn't be random. Denser k-meshes moved three metallic alloys' energies by about 2 mJ/m² or less, which is up to a third of a small one. Six pure metals in this short cell were within 3 mJ/m² of their own records, which is 16% for Ag. Dilute cells from different seeds can be alike, and then understate the error.", "fault_energy_mJ_per_m2": {"r2SCAN": 57.6, "HSE06": 53.6, "PBEsol": 39.8}, "agreement": "The methods agree on the sign. They span 17.8, or 35% of their mean size.", "by_cell_r2SCAN_mJ_per_m2": [57.7, 57.6, 57.6], "by_slip_mJ_per_m2": {"r2SCAN": [57.0, 57.1, 57.2, 58.0, 56.4, 57.8, 57.1, 57.7, 58.6, 58.5, 58.9, 58.4, 58.5, 57.5, 56.6, 58.2, 58.1, 56.7], "HSE06": [52.6, 52.7, 52.9, 54.0, 51.8, 53.7, 53.3, 53.6, 54.8, 54.3, 55.2, 54.6, 54.8, 53.7, 52.2, 54.0, 54.3, 52.4], "PBEsol": [38.9, 39.2, 39.3, 40.2, 38.2, 39.9, 39.6, 39.8, 40.9, 40.2, 41.2, 40.6, 40.9, 39.8, 38.6, 40.2, 40.4, 38.8]}, "standard_deviation_of_single_slips_r2SCAN_mJ_per_m2": 0.8, "at_the_fault_r2SCAN": {"on_the_coarser_mesh_mJ_per_m2": 57.7, "expansion_along_the_normal_ang": 0.04, "bonds_across_a_plane": {"Ge–Ge": {"count": 2.2, "mean_ang": 2.444}, "Ge–Si": {"count": 13.7, "mean_ang": 2.401}, "Si–Si": {"count": 20.2, "mean_ang": 2.363}}}, "before_the_slip_r2SCAN": {"a_ang": 5.496, "a_over_the_host's": 1.0094, "bonds_in_the_cell": {"Ge–Ge": {"count": 18.0, "mean_ang": 2.438}, "Ge–Si": {"count": 108.0, "mean_ang": 2.398}, "Si–Si": {"count": 162.0, "mean_ang": 2.362}}, "mean_bader_charges_e": {"Si": 0.09, "Ge": -0.28}, "cell_ang": [[11.658, -6.731, 0.0], [0.0, 13.462, 0.0], [0.0, 0.0, 19.038]], "atoms_ang": ["Si 1.941 1.123 0.400", "Ge 3.874 4.458 0.419", "Si 5.797 1.133 0.372", "Ge 7.761 4.480 0.397", "Si 9.742 1.132 0.377", "Ge 0.014 11.206 0.397", "Si 1.922 7.870 0.398", "Si 3.900 -2.245 0.387", "Si 5.854 7.872 0.395", "Si 7.747 -2.252 0.391", "Si 9.719 -5.635 0.400", "Si 0.021 4.507 0.424", "Si 1.942 1.155 2.767", "Si 3.872 4.490 2.825", "Ge 5.807 1.140 2.768", "Si 7.736 4.478 2.799", "Ge 9.734 1.144 2.782", "Si 0.011 11.186 2.794", "Si 1.946 7.856 2.762", "Si 3.909 -2.265 2.752", "Si 5.802 7.819 2.752", "Ge 7.774 -2.223 2.776", "Si 9.745 -5.616 2.750", "Si 0.018 4.497 2.789", "Si 3.855 2.263 3.593", "Si 5.813 5.602 3.577", "Si 7.763 2.262 3.594", "Ge 9.711 5.596 3.578", "Si 0.044 8.982 3.595", "Ge 1.957 -1.114 3.566", "Si 3.887 8.963 3.525", "Si 5.804 -1.124 3.555", "Ge 7.768 -4.535 3.545", "Si 9.748 -1.122 3.578", "Si -0.001 2.251 3.548", "Si 1.944 5.632 3.573", "Si 3.912 2.234 5.950", "Si 5.828 5.593 5.946", "Si 7.777 2.256 5.956", "Si 9.711 5.596 5.978", "Si -0.002 8.988 5.956", "Si 1.937 -1.112 5.969", "Ge 3.843 8.955 5.932", "Ge 5.831 -1.081 5.948", "Ge 7.780 -4.542 5.974", "Si 9.733 -1.088 5.935", "Si 0.006 2.215 5.910", "Si 1.938 5.644 5.935", "Si -0.012 -0.003 6.709", "Ge 1.949 3.371 6.699", "Si 3.859 0.017 6.756", "Si 5.836 3.362 6.739", "Si 7.812 0.027 6.743", "Si 9.715 3.361 6.715", "Si 0.003 6.753 6.731", "Si 1.909 10.123 6.748", "Si 3.891 6.694 6.743", "Ge 5.818 -3.369 6.789", "Si 7.766 6.670 6.777", "Ge 9.750 -3.351 6.759", "Ge -0.039 -0.006 9.108", "Ge 1.951 3.406 9.141", "Si 3.904 -0.032 9.107", "Si 5.835 3.394 9.109", "Si 7.804 -0.026 9.109", "Ge 9.703 3.349 9.118", "Si -0.028 6.722 9.093", "Si 1.950 10.125 9.105", "Si 3.921 6.728 9.105", "Si 5.831 -3.370 9.181", "Si 7.754 6.733 9.137", "Si 9.703 -3.370 9.161", "Ge 1.970 1.100 9.935", "Si 3.926 4.519 9.925", "Ge 5.849 1.120 9.907", "Si 7.751 4.510 9.923", "Si 9.714 1.086 9.919", "Si 0.011 11.201 9.901", "Ge 1.945 7.851 9.870", "Si 3.890 -2.250 9.917", "Si 5.827 7.853 9.927", "Si 7.770 -2.245 9.934", "Si 9.671 -5.603 9.934", "Si -0.034 4.507 9.892", "Si 1.961 1.083 12.316", "Si 3.934 4.499 12.286", "Si 5.864 1.099 12.311", "Si 7.755 4.491 12.284", "Si 9.706 1.120 12.283", "Ge -0.012 11.228 12.298", "Ge 1.956 7.894 12.312", "Si 3.902 -2.234 12.282", "Si 5.826 7.851 12.296", "Si 7.765 -2.242 12.307", "Si 9.661 -5.632 12.298", "Ge -0.031 4.503 12.275", "Ge 3.907 2.240 13.105", "Si 5.841 5.619 13.099", "Si 7.777 2.257 13.042", "Si 9.668 5.612 13.096", "Si -0.033 8.966 13.085", "Si 1.977 -1.135 13.081", "Si 3.925 9.010 13.095", "Si 5.829 -1.129 13.086", "Si 7.752 -4.484 13.081", "Si 9.682 -1.099 13.093", "Ge -0.012 2.197 13.085", "Ge 1.976 5.596 13.117", "Si 3.885 2.250 15.510", "Si 5.817 5.618 15.468", "Ge 7.759 2.288 15.439", "Si 9.674 5.616 15.464", "Ge 0.001 8.970 15.483", "Ge 1.983 -1.140 15.474", "Si 3.903 8.969 15.460", "Si 5.807 -1.149 15.453", "Si 7.738 -4.503 15.447", "Si 9.745 -1.111 15.442", "Si 0.027 2.256 15.474", "Si 1.953 5.596 15.512", "Ge -0.021 0.008 16.276", "Si 1.946 3.362 16.285", "Si 3.921 0.014 16.282", "Si 5.796 3.396 16.264", "Ge 7.772 -0.020 16.224", "Si 9.709 3.400 16.273", "Si 0.008 6.699 16.278", "Si 1.986 10.067 16.277", "Si 3.886 6.737 16.229", "Si 5.825 -3.375 16.263", "Si 7.748 6.736 16.260", "Ge 9.709 -3.370 16.225", "Si 0.002 0.015 18.672", "Si 1.911 3.348 18.648", "Si 3.878 -0.005 18.645", "Si 5.817 3.344 18.617", "Ge 7.768 0.004 18.658", "Si 9.718 3.350 18.624", "Si 0.007 6.728 18.644", "Si 1.981 10.084 18.635", "Ge 3.890 6.760 18.628", "Si 5.831 -3.362 18.635", "Si 7.774 6.752 18.630", "Ge 9.719 -3.363 18.670"]}, "run_times": ["r²SCAN relaxation of the perfect crystal, in the DFT code (2 atoms): 6 s on 8 vCPUs (AMD EPYC).", "r²SCAN relaxation and single point of the perfect alloy, in the DFT code, 3 runs (144 atoms): 271 to 369 s each on 16 vCPUs (AMD EPYC).", "r²SCAN relaxation and single point of the alloy, slipped on one plane, in the DFT code, 54 runs (144 atoms): 227 to 472 s each on 16 vCPUs (AMD EPYC).", "HSE06 single points on r²SCAN's structures, in the DFT code (144 atoms): 142 s on one H200.", "PBEsol search for the perfect crystal's volume, in the DFT code (2 atoms): 4 s on 8 vCPUs (AMD EPYC).", "PBEsol single points on r²SCAN's structures, in the DFT code, 19 runs (144 atoms): 102 to 127 s each on 16 vCPUs (AMD EPYC)."]}